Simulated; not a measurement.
{"formula": "Mg3Rh2Sn2", "space_group": "R-3m", "property": "Mössbauer parameters", "of": {"nucleus": "119Sn"}, "method": {"name": "r²SCAN", "program": "dft", "known_error": "In our tests its isomer shifts missed 27 measured ones by 0.12 mm/s on average, and its splittings were typically a quarter off, and too large for tin(II)."}, "notes": ["The parameters are for atoms at rest. Velocities are for the γ ray of 23.87 keV. The splitting has the sign of eQVzz, for the excited level's tabulated quadrupole moment Q of −132 mb (Stone, IAEA, INDC(NDS)-0833, 2021).", "The isomer shift is against CaSnO₃ or SnO₂, from the density at the nucleus by a straight line that is fitted to the measured shifts of 27 sites. How well it ranks similar crystals hasn't been tested.", "Spin–orbit coupling is left out, which can move the gradients at and beside Sn. In our tests it moved some heavy elements' by next to nothing, and Bi's in Bi₂Se₃ by over half."], "values": {"sites": {"Sn": {"isomer_shift_mm_per_s": 1.65, "quadrupole_splitting_mm_per_s": -1.69, "Vzz_1e21_V_per_m2": 20.4, "asymmetry": 0, "Vzz_axis": "along c (towards a neighbouring Rh)"}}}, "structure": {"cell": {"a": 4.574, "c": 21.425}, "sites": [["Mg", "3a", 0, 0, 0], ["Mg", "6c", 0, 0, 0.1367], ["Rh", "6c", 0, 0, 0.264], ["Sn", "6c", 0, 0, 0.4005]], "relaxed_in": "r²SCAN", "starting_structure": "a calculated one from the Alexandria database"}, "ground_state": {"method": "r²SCAN", "program": "dft", "energy_above_hull_meV_per_atom": 6, "magnetic_order": "none"}, "notes_on_the_results": {"notes": ["By Löwdin's projections, Sn's valence shell holds 1.53 s and 3.41 p electrons, of which the p orbital along the axis of Vzz holds 1.03 electrons, and the two across it 1.19 each on average. These counts move charge from anions to cations, so they compare only between sites with like neighbours, and to about 0.03 electron. In our tests an imbalance of under 0.2 electron followed the gradient poorly. In a few test crystals an s electron was worth about +3.6 mm/s of shift, and a p electron −0.4."]}, "run_times": {"this_property": ["r²SCAN single point with electric field gradients (7 atoms, 4,000 k-points): 13 s on 16 vCPUs (AMD EPYC).", "r²SCAN single point with electric field gradients (7 atoms, 1,372 k-points): 17 s on 4 vCPUs (AMD EPYC).", "r²SCAN single point (7 atoms, 864 k-points): 16 s on 4 vCPUs (AMD EPYC).", "Together these used 5.7 vCPU-minutes."]}}